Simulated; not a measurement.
{"formula": "VWMo", "space_group": "C2/m", "property": "orbital make-up of the electronic states", "method": {"name": "r²SCAN, with Löwdin's projections of the states", "program": "our DFT code", "known_error": "In our tests on 61 crystals, our DFT code and VASP agreed within 0.05 eV on a centre and 1 point on a share nine times in ten, but another choice of orbitals often changes a share by 10 to 60% of itself, and typically moves a centre by 0.1 eV, or by 0.3 for an early metal's d and 0.7 for a metal's p."}, "notes": ["Our DFT code projects the states on free atoms' orbitals, made orthogonal by Löwdin's method, and our own script averages over energy, so counts and shares are approximate.", "A shell's centre is the mean energy of the middle 80% of its filled states, over all its element's atoms, and its marks are the means around their 10% and 90% points. Its count includes its share of the bonds, so a formally empty shell has one too.", "Energies are from the Fermi level, and states are counted down to −17 eV. A shell may have gaps between its marks, so its centre is a mean and needn't be a level. Weight in a distant band can pull a mark far out, and the centre too.", "Densities of states are of both spins, and are converged to about 5%, except beside narrow peaks and in dips. Those at the Fermi level are averaged over about 0.1 eV, so beside a steep edge they take in its tail.", "The rest of the states lies in shells that aren't named, such as most elements' outer s, or in no orbital, as between the atoms. Most metals' empty p shells aren't projected on, so their neighbours' counts and shares take in part of that weight.", "These states are calculated without spin–orbit coupling, which would split W 5d."], "caution": "The crystal's structure or ground state is in some doubt; see the notes after the results.", "structure": {"cell": {"a": 9.304, "b": 4.371, "c": 5.358, "beta": 124.87}, "sites": [["V", "4i", 0.1674, 0, 0.2512], ["W", "4i", 0.4994, 0, 0.2472], ["Mo", "4i", 0.1671, 0, 0.7474]], "relaxed_in": "r²SCAN", "starting_structure": "a calculated one from the Alexandria database"}, "values": {"filled_shells": {"V 3d": {"electrons_per_atom": 3.9, "centre_eV": -1.72, "lower_mark_eV": -3.9, "upper_mark_eV": -0.4}, "W 5d": {"electrons_per_atom": 5.0, "centre_eV": -2.57, "lower_mark_eV": -4.3, "upper_mark_eV": -0.9}, "Mo 4d": {"electrons_per_atom": 5.3, "centre_eV": -2.5, "lower_mark_eV": -4.4, "upper_mark_eV": -0.8}}, "states_at_the_fermi_level_per_eV_per_atom": 0.5, "mean_states_per_eV_per_atom_in_ranges_from_the_fermi_level": {"−1.5 to 0 eV": 1.15, "−0.3 to 0 eV": 0.6, "0 to 0.3 eV": 0.44, "0 to 1.5 eV": 0.63}, "shares_at_the_fermi_level_percent": {"V 3d": 40, "Mo 4d": 20, "W 5d": 20, "the rest": 20}, "states_at_the_fermi_level_per_eV_per_atom_of_its_element": {"V 3d": 0.61, "W 5d": 0.3, "Mo 4d": 0.3}}, "ground_state": {"method": "r²SCAN", "program": "our DFT code", "energy_above_hull_meV_per_atom": 5, "magnetic_order": "none"}, "notes_on_the_results": {"notes": ["Within 1.5 eV of the Fermi level the density of states, per eV and atom and averaged over about 0.1 eV, is highest (1.60) at −1.10 eV. It stays above half of that from −2.83 to −0.43 eV, which reaches beyond those 1.5 eV. Within 1.5 eV of the Fermi level it is lowest (0.43) at +0.20 eV.", "The remaining notes are on the crystal's structure and ground state.", "Another structure of this formula, one from OQMD in space group I4mm, lies 5 meV per atom below the crystal."]}, "run_times": {"this_property": ["Our DFT code, r²SCAN single point with density of states (6 atoms, 11×11×11 k-mesh, 19×19×19 k-mesh for the density of states): 38 s on 16 vCPUs (AMD EPYC)."]}}